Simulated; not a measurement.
{"property": "core-level binding energies and their shifts (XPS)", "surface": "bare Rh(111)", "species": "BuSH (butanethiol), adsorbed whole. Its S is bonded to 2 Rh of the surface.", "structure_from": "r²SCAN+rVV10 in our DFT code relaxed it, after a search with a learned potential. It's the lowest structure found in which the adsorbate stays whole, but the search also met a lower product of a reaction. In that functional it lies at -1.99 eV from the clean slab and the free adsorbate.", "series": ["Core levels after adsorption of H2S and the thiols, RSH, on bare Rh(111), changing the group R", "Core levels after adsorption of BuSH on the close-packed faces of bare metals, changing the metal"], "slab": "The slab was cut from the bulk crystal, with 4 atomic layers. The lowest 2 are held at the bulk's places. Here its cell has 64 Rh, 4 C, S and 10 H in all, on 0.99 nm², which makes 1.01 of the added species per nm².", "definition": "A binding energy is the energy that takes one electron out of that atom's core shell, with the other electrons relaxed and the nuclei held, as in the main line of an X-ray photoelectron spectrum (XPS). It counts from the Fermi level. For a shift from a gas, the clean face's work function is added. A shift is this line less the other, so that a positive one is a higher binding energy. Its initial-state part is the change in the depth of the shell's Kohn–Sham level without a hole, and its final-state part is the rest, which is negative where the hole is better screened. Satellites, multiplets and vibrations are left out.", "method": "Plane-wave PAW DFT in VASP 6.6.1, in r²SCAN, RPBE and PBEsol, all on that one structure, with a cutoff of 450 eV, real-space projectors, Gaussian smearing of 0.15 eV, a Γ-centred 3×3 mesh, and the Coulomb kernel cut off across the vacuum. The PAW files are Rh, C, S_GW and H. Each energy is the difference of two self-consistent total energies, with and without the hole (ΔSCF). The hole is spherical and has no spin, and the rest of the core is frozen. The runs have no spin. The electron goes to the Fermi level. Our own classical correction, for a charge and its mirror image with the calculated dipole, takes out the repulsion of the hole's periodic images. Charges are Bader's, from critic2, and count the hole's own. They're only a rough guide to a shift, since a hole makes its atom's basin swell, and the border between two atoms of one element moves easily. So a species' gain of Bader electrons overstates what the hole draws from the slab, most of all where its atom is bonded to the surface. A bond here is a distance within about 0.4 Å of the sum of two covalent radii.", "scale": "The calculation gives only differences, so each functional is made to match one measured line of each element, which no shift depends on: S 2p3/2 at 170.2 eV in H2S gas (as given by Jolly, 1980); C 1s at 290.84 eV in CH4 gas (as given by Wang and Chong, 2025); Rh 3d5/2 at 307.2 eV from the Fermi level in rhodium (as given by the X-Ray Data Booklet).", "known_errors": "Our lab check was on faces of metals, clean and with atoms or small molecules. r²SCAN missed 19 measured shifts of the substrate's own top atoms by 0.07 eV on average, or 20% of their mean size (RPBE by 0.06 eV and PBEsol by 0.06 eV), and by 0.1 at most, and had the right sign in 15 of the 15 of 0.2 eV or more. It missed 34 binding energies by 0.20 eV on average, or 0.05% (RPBE by 0.26 eV and PBEsol by 0.27 eV), and by 0.7 at most. In a change of those from one species or surface to another it missed by 0.29 eV, or 23% of the changes' mean size. That met our own marks. It had no case like this one, with such a species on this sort of substrate, so these values' errors may be larger. On the molecules by which we chose the PAW files, r²SCAN's shifts differed on average from those of all-electron PySCF, whose whole core relaxes, by 0.29 eV for S (6%; 6 molecules; 0.05 eV in the final-state part alone) and 0.05 eV for C (1%; 10 molecules; 0.03 eV in the final-state part alone). No all-electron calculation has tested the frozen core of Rh. In tests on Al, Cu or Ru, a line moved by 0.02 eV on average and 0.07 at most with the holes twice as far apart, at the same coverage (6 holes, in PBEsol); by 0.01 eV on average and 0.02 at most with a finer k-mesh (6 holes, in PBEsol); by 0.04 eV on average and 0.14 at most with a cutoff of 600 eV and exact projectors (6 holes, in r²SCAN). At the top of a tall species the holes' distance moved one by 0.11 eV. No thicker slab of a metal was tested. No shift of a surface species from a free molecule was checked against measurements, and such a one also has the error of the face's vacuum level. The lines are for this coverage, and include the field of the species in the other cells. In three PBEsol tests outside metals, a quarter of the coverage moved a line by 0.14 to 0.37 eV, or 14 to 27% of the species' change to the vacuum level. A line also depends on its structure: bonds 0.02 Å shorter moved one molecule's Hf 4f by 0.22 eV.", "substrate": {"about": "Its own lines are of a hole in a supercell of 64 atoms of the bulk crystal, at the slab's calculated lattice. The scales' crystals have lattices of their own, so even a pure metal's line can differ a little from the one that sets its scale.", "binding_energy_eV": {"Rh 3d5/2": {"r²SCAN": 307.22, "RPBE": 307.22, "PBEsol": 307.22}}, "clean_face's_work_function_eV": {"r²SCAN": 5.14, "RPBE": 4.97, "PBEsol": 5.29}, "work_function_with_the_species_in_r²SCAN_eV": 3.85}, "lines": [{"line": "S 2p3/2", "atom": "S1", "which_is": "S in BuSH, bonded to H and C, and to 2 Rh of the surface", "atoms_like_it_with_itself": 1, "bond_lengths_ang": {"H": [1.36], "C": [1.86], "surface Rh": [2.24, 2.25]}, "height_over_the_clean_face's_outermost_heavy_atom_ang": 1.9, "binding_energy_eV": {"r²SCAN": 164.0, "RPBE": 163.96, "PBEsol": 163.96}, "shifts": [{"from": "free BuSH's S bonded to H and C", "eV": {"r²SCAN": 0.09, "RPBE": -0.09, "PBEsol": 0.16}, "initial-state_part_in_r²SCAN_eV": 3.49, "final-state_part_in_r²SCAN_eV": -3.4}], "in_r²SCAN": {"bader_charge_without_and_with_the_hole_e": [0.06, -0.19], "species'_gain_of_bader_electrons_with_the_hole": 0.84, "correction_for_the_hole's_images_already_included_eV": 0.0}}, {"line": "C 1s", "atom": "C2", "which_is": "C in BuSH, bonded to 2 H, C and S", "atoms_like_it_with_itself": 1, "bond_lengths_ang": {"H": [1.09, 1.09], "C": [1.51], "S": [1.86]}, "height_over_the_clean_face's_outermost_heavy_atom_ang": 3.4, "binding_energy_eV": {"r²SCAN": 285.02, "RPBE": 284.97, "PBEsol": 284.98}, "shifts": [{"from": "free BuSH's C bonded to 2 H, C and S", "eV": {"r²SCAN": -1.13, "RPBE": -1.27, "PBEsol": -1.06}, "initial-state_part_in_r²SCAN_eV": 1.6, "final-state_part_in_r²SCAN_eV": -2.73}], "in_r²SCAN": {"bader_charge_without_and_with_the_hole_e": [-0.09, -1.06], "species'_gain_of_bader_electrons_with_the_hole": 0.71, "correction_for_the_hole's_images_already_included_eV": -0.05}}, {"line": "C 1s", "atom": "C3", "which_is": "C in BuSH, bonded to 2 H and 2 C", "atoms_like_it_with_itself": 1, "bond_lengths_ang": {"H": [1.1, 1.1], "C": [1.52, 1.52]}, "height_over_the_clean_face's_outermost_heavy_atom_ang": 3.3, "binding_energy_eV": {"r²SCAN": 284.61, "RPBE": 284.58, "PBEsol": 284.49}, "shifts": [{"from": "free BuSH's C bonded to 2 H and 2 C (the one at 290.70 eV in r²SCAN, 1.52 and 1.53 Å from its heavy neighbours)", "eV": {"r²SCAN": -0.95, "RPBE": -1.1, "PBEsol": -0.97}, "initial-state_part_in_r²SCAN_eV": 1.1, "final-state_part_in_r²SCAN_eV": -2.05}], "in_r²SCAN": {"bader_charge_without_and_with_the_hole_e": [0.04, -1.07], "species'_gain_of_bader_electrons_with_the_hole": 0.42, "correction_for_the_hole's_images_already_included_eV": -0.1}}, {"line": "C 1s", "atom": "C4", "which_is": "C in BuSH, bonded to 2 H and 2 C", "atoms_like_it_with_itself": 1, "bond_lengths_ang": {"H": [1.1, 1.11], "C": [1.51, 1.52]}, "height_over_the_clean_face's_outermost_heavy_atom_ang": 3.3, "binding_energy_eV": {"r²SCAN": 284.76, "RPBE": 284.72, "PBEsol": 284.66}, "shifts": [{"from": "free BuSH's C bonded to 2 H and 2 C (the one at 290.65 eV in r²SCAN, 1.52 and 1.53 Å from its heavy neighbours)", "eV": {"r²SCAN": -0.75, "RPBE": -0.9, "PBEsol": -0.75}, "initial-state_part_in_r²SCAN_eV": 1.44, "final-state_part_in_r²SCAN_eV": -2.19}], "in_r²SCAN": {"bader_charge_without_and_with_the_hole_e": [0.0, -1.08], "species'_gain_of_bader_electrons_with_the_hole": 0.49, "correction_for_the_hole's_images_already_included_eV": -0.08}}, {"line": "C 1s", "atom": "C5", "which_is": "C in BuSH, bonded to 3 H and C", "atoms_like_it_with_itself": 1, "bond_lengths_ang": {"H": [1.09, 1.09, 1.1], "C": [1.52]}, "height_over_the_clean_face's_outermost_heavy_atom_ang": 3.4, "binding_energy_eV": {"r²SCAN": 284.4, "RPBE": 284.38, "PBEsol": 284.25}, "shifts": [{"from": "free BuSH's C bonded to 3 H and C", "eV": {"r²SCAN": -1.11, "RPBE": -1.25, "PBEsol": -1.13}, "initial-state_part_in_r²SCAN_eV": 0.98, "final-state_part_in_r²SCAN_eV": -2.09}], "in_r²SCAN": {"bader_charge_without_and_with_the_hole_e": [-0.02, -1.12], "species'_gain_of_bader_electrons_with_the_hole": 0.38, "correction_for_the_hole's_images_already_included_eV": -0.11}}, {"line": "Rh 3d5/2", "atom": "Rh6", "which_is": "surface Rh bonded to 9 Rh, and to S of the species", "atoms_like_it_with_itself": 2, "bond_lengths_ang": {"Rh": "2.65 to 2.76", "species S": [2.25]}, "height_over_the_clean_face's_outermost_heavy_atom_ang": 0.1, "binding_energy_eV": {"r²SCAN": 307.08, "RPBE": 307.05, "PBEsol": 307.04}, "shifts": [{"from": "the substrate's own line", "eV": {"r²SCAN": -0.14, "RPBE": -0.17, "PBEsol": -0.17}, "initial-state_part_in_r²SCAN_eV": -0.3, "final-state_part_in_r²SCAN_eV": 0.16}], "in_r²SCAN": {"bader_charge_without_and_with_the_hole_e": [-0.01, -0.11], "correction_for_the_hole's_images_already_included_eV": 0.0}}], "agreement_of_the_functionals": {"shifts_whose_sign_they_agree_on": 5, "shifts_whose_sign_they_disagree_on": 0, "other_shifts_within_0.1_eV_of_zero_in_one_or_more": 1, "their_mean_span": "0.16 eV, or 22% of the shifts' mean size"}, "clean_face's_top_atoms'_binding_energies_in_r²SCAN_eV": ["Rh bonded to 9 Rh, 0.0 Å deep: 306.79", "Rh bonded to 12 Rh, 2.2 Å deep: 307.41"], "structure": {"about": "In Å, with z along the outward normal. The atoms with lines are numbered, and the rest of the species and the slab's nearest atoms follow.", "cell_ang": [[10.714, 0.0, 0.0], [-5.357, 9.279, 0.0], [0.0, 0.0, 21.0]], "atoms": ["S1 0.00 0.00 0.00", "C2 0.98 0.37 1.54", "C3 1.40 2.89 1.43", "C4 1.99 1.49 1.38", "C5 2.48 3.96 1.47", "Rh6 -0.64 1.24 -1.77", "H 3.08 3.88 2.38", "H 3.17 3.84 0.62", "H 2.06 4.96 1.41", "H 0.75 3.05 0.55", "H 0.74 2.99 2.30", "H 2.56 1.36 0.44", "H 2.73 1.37 2.18", "H 0.23 0.60 2.29", "H 1.46 -0.58 1.77", "H -1.00 -0.63 0.67", "Rh 0.74 -1.15 -1.77", "Rh 2.11 1.22 -1.89", "Rh 0.73 3.55 -1.89", "Rh 3.42 3.53 -1.89", "Rh -1.95 3.54 -1.88", "Rh -3.31 1.21 -1.88", "Rh -1.92 1.97 -4.01", "Rh -2.00 -1.14 -1.90", "Rh 0.74 1.97 -4.03", "Rh -0.60 -0.34 -4.04", "Rh 4.75 1.21 -1.89", "Rh -3.29 -3.43 -1.89", "Rh 3.43 -1.12 -1.88", "Rh 4.75 5.83 -1.89"]}, "run_times": ["the ground state of a slab in VASP, in PBEsol and then RPBE and then r²SCAN (79 atoms): 1,386 s on 16 vCPUs (AMD EPYC).", "a core hole of a slab in VASP, in PBEsol and then RPBE and then r²SCAN, 6 runs (79 atoms): 1,703 to 2,813 s each on 16 vCPUs (AMD EPYC, Intel Xeon)."]}